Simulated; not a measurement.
{"formula": "MnPuO4(OH)2", "space_group": "Cm", "property": "refractive index and optical absorption", "method": {"name": "r²SCAN by independent particles, moved to HSE06's gap, without excitons, local fields, phonons or spin–orbit coupling", "program": "dft", "known_error": "We have no test on magnets, and in our tests on 54 other crystals with direct gaps over 1.2 eV, it missed the refractive index measured below the gap by 3% on average."}, "notes": ["Spin–orbit coupling, which is left out, splits a partly filled f shell, and may change the gap and this spectrum markedly.", "HSE06 can hold up moments and open a false gap in a compound that is really a metal, as many with one d electron or a mixed valence are.", "The onsets share the error of HSE06's gap. We have no test on such magnets, and in our tests on four magnetic dioxides of actinides HSE06 missed the measured gap by 0.3 eV on average.", "Coordinates of k are in the reciprocal axes of the conventional cell.", "The remaining notes are on the crystal's structure and ground state.", "A partly filled 5f shell has several states in r²SCAN, and a calculation can end in one that is up to 0.1 eV per atom above the lowest, with another gap and another ranking of the magnetic orders.", "r²SCAN puts the filled 5f levels of plutonium too high and the empty ones too low, so the real gap may be much wider than r²SCAN's, as it was by 1.5 to 2 eV in our tests of three dioxides.", "r²SCAN can choose the wrong magnetic order, or give one to a crystal that really has none."], "caution": "Some of these results are doubtful; see the notes after them.", "values": {"refractive_index_at_long_wavelengths": 2.52, "electronic_permittivity": 6.35, "refractive_index_at_589_nm": 2.94, "refractive_index_at_589_nm_by_polarisation": {"at 8° from a": 2.79, "nearly perpendicular to the ab plane": 2.94, "along b": 3.08}, "birefringence_at_long_wavelengths": 0.1, "birefringence_at_589_nm": 0.289, "abbe_number": null, "onset_of_direct_absorption_at_1_per_μm_eV": 1.94, "onset_above_band_gap_eV": 0.16, "onset_of_direct_absorption_at_10_per_μm_eV": 2.64, "direct_absorption_at_589_nm_per_μm": 4.2, "efficiency_of_an_ideal_solar_cell_0.5_μm_thick_by_direct_absorption_percent": 21.8}, "structure": {"cell": {"a": 8.675, "b": 5.652, "c": 5.324, "beta": 123.8}, "sites": [["Mn", "2a", 0, 0, 0], ["Pu", "2a", 0.5012, 0, 0.4742], ["O", "2a", 0.2471, 0, 0.3485], ["O", "2a", 0.757, 0, 0.6222], ["O", "4b", 0.0755, 0.235, 0.8264], ["O", "4b", 0.4279, 0.2665, 0.1495], ["H", "4b", 0.2161, 0.2451, 0.9574]], "relaxed_in": "r²SCAN", "starting_structure": "a calculated one from the Alexandria database"}, "ground_state": {"method": "r²SCAN", "program": "dft", "energy_above_hull_meV_per_atom": 119, "magnetic_order": "ferromagnetic", "kind_of_order_is_decided_in_this_method": false}, "notes_on_the_results": {"notes": ["Every transition is moved up by 1.29 eV, which makes the least direct gap 1.91 eV, as in HSE06. The band gap in HSE06 is 1.78 eV, and without phonons nothing is absorbed between the two.", "The transition across r²SCAN's least direct gap, at a point near k = (0, 0.49, 0.5), is weak: its Kane energy 2|p|²/m is 0.10 eV, as a mean over polarisations. The first transition at that point whose mean Kane energy is 1 eV or more lies 1.94 eV higher.", "Some polarisation reaches 1 per μm at 1.91 eV, and at 2.20 eV all of them do, a spread of 0.29 eV. The first polarisation lies at 6° from c and the last nearly perpendicular to the bc plane, 88° apart.", "Up to 9 eV, the mean ε₂, smoothed by 0.1 eV, has peaks of 5.4 at 3.0 eV, 6.9 at 4.8 eV and 7.0 at 5.7 eV.", "Light of 589 nm lies above the direct gap, so the index there is the real part of a complex one, which we haven't tested and which can change fast with the wavelength. The mean index rises by 0.1973 from 656 to 486 nm, for an Abbe number of 9.8, which doesn't count, since the crystal absorbs at or near those wavelengths.", "Sunlight (AM1.5G) offers 20.2 mA/cm² above the band gap of 1.78 eV, of which a film 500 nm thick on a mirror, with no reflection at its front, absorbs 16.1 by direct transitions. With only the radiative loss of a perfect absorber with that gap, a film's efficiency would be 21.8%. That is as uncertain as the absorption near the edge.", "The shift exceeds the gap that it corrects, so the strength of the absorption near the edge is uncertain. Where that absorption is strong, the index is uncertain too, even at long wavelengths. In a magnet one shift for all transitions is crude, and those within an ion's own shell, which colour many such crystals, are missing. With Pu, spin–orbit coupling could lower the edge by anything from almost nothing to about 1.2 eV, and no value from this spectrum is corrected for that. If p, d or f levels of Pu form a band edge, spin–orbit coupling mixes them, which can brighten a weak or forbidden transition, though not one that parity forbids, and can shrink the spread between polarisations. r²SCAN misplaces the f levels of Pu, so the transitions from or to them are unreliable.", "The remaining notes are on the crystal's structure and ground state.", "The ground state's moments on plutonium are the spins alone, without the orbital moments that spin–orbit coupling brings. The real moments on plutonium, and their order, may be quite different, or they may vanish.", "The magnetic order is undecided, since the lowest states are too close to rank with confidence.", "The gap depends on the order: in r²SCAN and on the same k-points, another state, with opposed spins and no net moment, has a gap that is 0.38 eV wider."]}, "run_times": {"this_property": ["HSE06 single point with band energies, 2 runs (10 atoms, 4×4×4 k-mesh, bands at 5 k-points, spin-polarised): 2.5 to 3.4 min each on 16 vCPUs (Intel Xeon).", "PBEsol+U single point, 2 runs (10 atoms, 3×3×3 k-mesh, spin-polarised): 15 to 17 s each on 4 vCPUs (Intel Xeon).", "PBEsol+U search for the lowest filling of the orbitals (10 atoms, 3×3×3 k-mesh, spin-polarised, light settings): 36 s on 4 vCPUs (Intel Xeon).", "r²SCAN single point with independent-particle optics, 2 runs (10 atoms, 384 k-points, spin-polarised): 62 s (1 k-point for the optics, 30 empty bands) and 3.4 min (44 empty bands, k·p interpolation between the k-points) on 16 vCPUs (Intel Xeon).", "Together these used 2.8 vCPU-hours."]}}